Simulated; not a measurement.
{"formula": "TmN", "space_group": "Fm-3m", "property": "refractive index and optical absorption", "method": {"name": "r²SCAN by independent particles, moved to HSE06's gap, without excitons, local fields, phonons or spin–orbit coupling", "program": "our DFT code"}, "notes": ["The 4f electrons of Tm are held in the core, so every transition from or to them is missing, and the real crystal can absorb light below these onsets.", "The onsets share the error of HSE06's gap. In our tests on six semiconductors with 4f electrons in the core, HSE06's gap was narrower than the measured one, mostly an edge of absorption, by 0.35 eV on average and by up to 0.6.", "The remaining notes are on the crystal's structure and ground state.", "Tm is calculated as trivalent, with its 4f electrons held in the core, so their moment and levels are left out. Its PAW file is pslibrary's, regenerated with an added f projector that was set by agreement with VASP."], "caution": "Some of these results are doubtful; see the notes after them.", "values": {"refractive_index_at_long_wavelengths": 2.88, "electronic_permittivity": 8.28, "refractive_index_at_589_nm": 3.09, "abbe_number": null, "onset_of_direct_absorption_at_1_per_μm_eV": 1.56, "onset_above_band_gap_eV": 0.56, "onset_of_direct_absorption_at_10_per_μm_eV": 1.69, "direct_absorption_at_589_nm_per_μm": 18, "efficiency_of_an_ideal_solar_cell_0.5_μm_thick_by_direct_absorption_percent": 17.2}, "structure": {"cell": {"a": 4.783}, "sites": [["Tm", "4a", 0, 0, 0], ["N", "4b", 0.5, 0.5, 0.5]], "relaxed_in": "r²SCAN", "starting_structure": "a measured one from the Crystallography Open Database"}, "ground_state": {"method": "r²SCAN", "program": "our DFT code", "energy_above_hull_meV_per_atom": 0, "magnetic_order_without_4f_moments": "none"}, "notes_on_the_results": {"notes": ["Every transition is moved up by 0.56 eV, which makes the least direct gap 1.56 eV, as in HSE06. The band gap in HSE06 is 1.00 eV, and without phonons nothing is absorbed between the two.", "The transition across r²SCAN's least direct gap, at X, is allowed: its Kane energy 2|p|²/m is 3.92 eV, as a mean over polarisations. That is summed over the 2 transitions within about 0.03 eV of the lowest.", "Up to 9 eV, the mean ε₂, smoothed, has a peak of 5.2 at 2.1 eV.", "Light of 589 nm lies above the direct gap, so the index there is the real part of a complex one, which we haven't tested and which can change fast with the wavelength. The index doesn't rise from 656 nm to 486, where it is 3.28 and 2.84, so it has no Abbe number.", "Sunlight (AM1.5G) offers 48.0 mA/cm² above the band gap of 1.00 eV, of which a film 500 nm thick on a mirror, with no reflection at its front, absorbs 26.7 by direct transitions. With only the radiative loss of a perfect absorber with that gap, a film's efficiency would be 17.2%. With so indirect a gap a real film also absorbs with a phonon's help, as silicon does, and could be far more efficient.", "The remaining notes are on the crystal's structure and ground state.", "At its size, the gap in r²SCAN is typically 20 to 40% too narrow, by our tests, and can be under half the real one."], "on_the_method": {"known_error": "We have no test with 4f electrons held in the core, and in our tests on 54 other crystals with direct gaps over 1.2 eV, it missed the refractive index measured below the gap by 3% on average."}}, "run_times": {"this_property": ["Our DFT code, HSE06 single point (2 atoms, 8×8×8 k-mesh): 5 s on 16 vCPUs (AMD EPYC).", "Our DFT code, r²SCAN single point with independent-particle optics, 2 runs (2 atoms, 11×11×11 k-mesh): 4 s (1 k-point for the optics, 9 empty bands) and 5 s (12 empty bands) on 4 vCPUs.", "Together these used 1.9 vCPU-minutes."]}}